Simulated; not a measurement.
{"film": "amorphous In–Ga oxide (In:Ga = 1:5)", "defect": "one H in an oxygen vacancy", "method": "Plane-wave PAW DFT in VASP 6.6.1, with the potentials In_d, Ga_d_GW, Zn, O and H, at 450 eV, in a periodic amorphous cell of about 72 metal atoms, made self-consistent at the one k-point (¼, ¼, ¼). Each run begins with a rough one in PBEsol, which in a charged cell gives a BRMIX warning, as it starts from neutral atoms. Every run is a single point at a structure that r²SCAN relaxed in our DFT code, in a cell that a learned potential had quenched. A defect's structure is a minimum from a search about one site. It needn't be the lowest there, nor its charge the stable one. The cell has one defect for about 100 O, and a uniform background cancels any charge. Its O are matched to the perfect film's by the least movement, which also names any vacant site, and a distance from the defect is from the nearest of that site and its H. r²SCAN and LAK are meta-GGAs, and HSE06 is a screened hybrid. A shift is a core electron's binding energy, as XPS sees it, less its element's mean in the perfect cell. An initial-state shift has no hole, and is that of the depth of r²SCAN's 1s level, for the metals too. A shift with the hole comes from the cost in total energy of taking an electron from one atom's O 1s, In 3d, Ga 2p or Zn 2p shell and out of the cell, while the valence electrons relax, without spin, and the atoms and the other core electrons are held. That cost less the 1s level's depth is set against its mean over eight O, or two atoms of that metal, drawn at random from the perfect cell, and the difference is added to the initial-state shift. A defect's cell is aligned with the perfect one on the levels of the half of the atoms that lie furthest from the defect. The atoms described are any hydroxyl's O, the nearest metal to any H on metal and, where electrons are trapped, the nearby metal or pair of metals whose spheres gain most s electrons in r²SCAN. Beside an H, those must also match the metals that hold the electrons in our DFT code. If that leaves no O or no metal, the most changed one is added, which is that within 4 Å whose 1s level the defect moves most, up or down. In, Ga and Zn count as bonded to O within 2.65, 2.35 and 2.5 Å, and to H within 2.45, 2.2 and 2.25, and H to O within 1.3.", "film's_making": "The film is modelled by 8 cubic, periodic and stoichiometric cells of 180 atoms, with no surface and no hydrogen of their own. A learned potential cooled each from a melt, at 10 K/ps from 1,900 to 700 K, at no pressure. r²SCAN relaxed the cells to zero pressure, though a cube keeps a shear stress of about 1 GPa, and aged them: it put a vacancy (neutral, and +2) or a proton at each O, or a hydride beside each metal atom, relaxed, undid that and relaxed again, and kept any form that was over 0.04 eV lower with no O–O or metal–metal bond. A wider search can still find lower ones. A sputtered or ALD film isn't made so, and its structure may differ.", "known_errors": "An initial-state shift can have the wrong sign beside a defect: in our first 450 or so defects, r²SCAN's hole added 0.4 to 1.0 eV at a hydroxyl, and took 0.3 to 1.0 eV from a metal with trapped electrons, 0.2 ± 0.1 from a hydride's metal and 0.1 ± 0.2 from an O beside a vacancy. Beside a charged defect that was alone, with no free carriers, the shifts would be roughly 0.2 eV higher for each positive charge and lower for each negative one, which can be 100% of them, and that isn't added. The few drawn atoms leave the zero of the shifts with a hole unsure by about 0.04 eV, or 8% of a shift of 0.5 eV. In five defects' cells, a cutoff of 600 eV or four k-points moved r²SCAN's shifts by at most 0.01 eV, or 2% of their mean size. Between gases, such shifts were within about 5% of those of PySCF with all electrons, though each metal had only two or three gases. No larger cell was tried, and no second code has repeated a film.", "lab_check": "Against hydroxyls' measured O 1s shifts in eight crystalline hydroxides and oxyhydroxides, r²SCAN's were 14% (0.16 eV) off on average, mostly too small, which passes our bar of 25%. LAK's and HSE06's were 12% off. In amorphous InGaZnO₄, ZnGa₂O₄ and ZnAl₂O₄, seven separations of O 1s from a metal's line, less the same in that metal's own oxide, were 92% (0.23 eV) off in r²SCAN, which misses that bar, though the sources themselves scatter by 0.1 to 0.3 eV. The shifts of metal–metal bonds in GaSe and InSe had the right sign and were 33% too small, but are too few for a test. No shift at a vacancy or a hydride was checked.", "series": "XPS shifts: single H atoms in oxygen vacancies in amorphous In–Ga oxide (In:Ga = 1:5)", "cell": {"name": "cell 8, site 99", "atoms_with_no_defect": "In12 Ga60 O108", "side_Å": 12.98, "film's_density_g/cm³": 5.5}, "charge": "+1", "hydrogen_is": "H on metal", "metals_about_the_vacant_site_in_the_perfect_film": "InGa2", "atoms_within_4_Å_of_the_defect_or_described_below,_by_their_numbers_in_this_cell,_xyz_in_Å": "the vacant site: -0.10 0.83 -0.30; H 179: 0.00 0.00 0.00; Ga 41: -0.27 0.64 1.39; O 89: -0.74 2.37 0.90; In 5: -1.31 2.53 -1.06; O 132: 0.13 1.95 -2.44; O 178: 1.39 -1.32 -1.59; O 74: -2.40 -0.78 0.35; Ga 58: 2.28 -1.40 0.01; O 176: 1.18 -1.98 1.44; Ga 66: -1.95 -1.34 -1.38; Ga 26: 0.76 0.12 -2.84; O 120: 1.27 0.57 2.43; O 108: -0.98 -0.57 -2.71; O 111: -1.54 0.64 2.77; O 136: 3.30 0.13 0.21; O 165: -3.13 1.57 -1.47; O 102: -1.11 -2.95 -1.23; O 72: 2.45 3.18 -1.14; Ga 23: 0.53 -2.88 -2.08; Ga 53: 1.78 2.66 -2.76; O 151: 2.50 0.91 -2.84; Ga 68: 3.56 1.82 -0.57; Ga 38: 1.59 -1.19 3.29; Ga 12: -3.91 0.21 -0.35; Ga 13: -0.59 3.96 2.03; Ga 59: -2.87 -2.14 1.65", "about_this_form": ["The film doesn't go back once this defect is undone, so its changes include a lasting rearrangement."], "atoms": [{"line": "O 1s of atom 132", "is": "the most changed O within 4 Å", "neighbours_(and_how_many_O_each_metal_has)": "Ga at 1.83 Å (4 O), Ga at 1.97 Å (5 O), In at 2.07 Å (4 O)", "from_the_defect_Å": 2.43, "in_the_perfect_film": "Ga at 1.80 Å (4 O), Ga at 2.04 Å (5 O), In at 2.18 Å (5 O)", "moved_from_there_Å": 0.29, "initial-state_shift_in_r²SCAN_eV": 0.5, "of_which_the_change_from_the_perfect_film_eV": 0.51, "shift_with_the_hole_eV": {"r²SCAN": 0.44, "LAK": 0.46, "HSE06": 0.47}}, {"line": "Ga 2p of atom 41", "is": "the nearest metal to an H on metal", "neighbours": "O at 1.86, 1.86 and 1.87 Å; H at 1.55 Å; nearest metal Ga at 3.23 Å", "from_the_defect_Å": 1.55, "in_the_perfect_film": "O at 1.86, 1.87, 1.87 and 1.88 Å; nearest metal In at 3.19 Å", "moved_from_there_Å": 0.47, "initial-state_shift_in_r²SCAN_eV": -0.35, "of_which_the_change_from_the_perfect_film_eV": -0.12, "shift_with_the_hole_eV": {"r²SCAN": -0.47, "LAK": -0.51, "HSE06": -0.51}}], "other_atoms_within_4_Å": {"columns": "the atom (and its neighbours), its distance from the defect in Å, its initial-state shift in r²SCAN, and the change in that from the perfect film, in eV", "rows": ["O 89 (InGa2, was Ga3) 2.06 -0.22 -0.05", "In 5 (4 O, was 5 O) 2.22 0.49 0.24", "O 178 (Ga3) 2.49 0.36 0.12", "O 74 (Ga3) 2.55 0.25 0.29", "Ga 58 (4 O) 2.67 0.35 0.13", "O 176 (Ga3) 2.72 0.28 -0.03", "Ga 66 (4 O) 2.74 0.12 0.16", "Ga 26 (5 O) 2.77 0.51 0.40", "O 120 (InGa2) 2.80 -0.34 0.22", "O 108 (Ga3) 2.92 -0.02 -0.09", "O 111 (Ga3) 3.23 -0.27 -0.15", "O 136 (InGa2) 3.31 0.47 0.16", "O 165 (InGa2) 3.33 0.40 0.20", "O 102 (Ga3) 3.39 0.51 0.27", "O 72 (InGa2) 3.57 0.51 0.14", "Ga 23 (4 O) 3.59 0.05 0.07", "Ga 53 (4 O) 3.60 0.26 0.06", "O 151 (Ga3, was Ga4) 3.64 0.30 -0.13", "Ga 68 (4 O, was 5 O) 3.80 0.34 0.13", "Ga 38 (6 O) 3.85 -0.21 0.05", "Ga 12 (5 O) 3.86 0.29 0.05", "Ga 13 (5 O) 3.93 -0.24 0.08", "Ga 59 (4 O, was 5 O) 3.94 -0.34 -0.09"]}, "initial-state_shifts_in_r²SCAN_of_the_cell's_107_O": {"mean_change_from_the_perfect_film_of_the_13_within_4_Å_eV": 0.11, "greatest_eV": {"here": 0.83, "at_the_same_sites_in_the_perfect_film": 0.89}, "number_over_+0.8_eV": {"here": 1, "at_the_same_sites_in_the_perfect_film": 1}}, "rough_addition_to_the_shifts_beside_the_defect_if_it_were_alone,_with_no_background_or_free_carriers,_as_a_point_charge_in_the_film's_calculated_static_permittivity_eV": 0.22, "mean_seconds_for_one_hole_on_16_vCPUs,_with_the_last_two_starting_from_r²SCAN's_orbitals": {"the start in PBEsol": 336, "r²SCAN": 626, "LAK": 660, "HSE06": 3532}, "run_times": ["r²SCAN ground state, with core levels and field gradients, in VASP, 2 runs (180 atoms): 505 to 735 s each on 16 vCPUs (AMD EPYC, Intel Xeon).", "single points with a core hole in r²SCAN, then LAK, then HSE06, in VASP, 2 runs (180 atoms): 4,965 to 5,349 s each on 16 vCPUs (AMD EPYC, Intel Xeon).", "LAK ground state, with core levels and field gradients, in VASP (180 atoms): 678 s on 16 vCPUs (Intel Xeon).", "HSE06 ground state, with core levels and field gradients, in VASP (180 atoms): 3,005 s on 16 vCPUs (Intel Xeon)."]}